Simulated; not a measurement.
{"formula": "CsBa2Al2F11", "space_group": "I4/mmm", "property": "band gap", "method": {"name": "HSE06, without phonons or spin–orbit coupling, but for the values that name the coupling", "program": "dft"}, "notes": ["Coordinates of k are in the reciprocal axes of the conventional cell."], "structure": {"cell": {"a": 5.979, "c": 14.575}, "sites": [["Cs", "2a", 0, 0, 0], ["Ba", "4d", 0, 0.5, 0.25], ["Al", "4e", 0, 0, 0.3763], ["F", "2b", 0, 0, 0.5], ["F", "4e", 0, 0, 0.2499], ["F", "16m", 0.2129, 0.2129, 0.37]], "relaxed_in": "r²SCAN", "starting_structure": "a calculated one, made by putting other elements into a structure from the Materials Project or the Crystallography Open Database and relaxing it with the learned potential PET-OMat"}, "values": {"band_gap_eV": 9.47, "gap_type": "indirect", "valence_top_at": "zone-boundary point k = (0, 0, 1)", "conduction_bottom_at": "Γ", "least_direct_gap_eV": 9.6, "least_direct_gap_at": "Γ", "band_gap_with_spin_orbit_eV": 9.45}, "ground_state": {"method": "r²SCAN", "program": "dft", "energy_above_hull_meV_per_atom": 0, "band_gap_eV": 8.16, "magnetic_order": "none"}, "notes_on_the_results": {"notes": ["The gap with spin–orbit coupling is HSE06's, less the 0.02 eV that the coupling takes from the gap in r²SCAN on this structure."], "on_the_method": {"known_error": "In our tests on 19 halides to which it gave over 6 eV, HSE06 was 2 eV narrower than the measured gap on average."}}, "run_times": {"this_property": ["HSE06 single point with band energies (16 atoms, 32 k-points, bands at 3 k-points): 17 s on 16 vCPUs (AMD EPYC).", "r²SCAN+SOC single point with band energies (16 atoms, 32 k-points, with a search for the band edges over many further k-points): 8 s on 16 vCPUs (AMD EPYC).", "Together these used 6.7 vCPU-minutes.", "Of these, the runs added for a study of the band edges with spin–orbit coupling (methods run: r²SCAN+SOC) used 2.1 vCPU-minutes.", "A calculation may also rest on runs that weren't added for it."]}}